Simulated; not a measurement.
{"material": "amorphous Zr₀.₇Ta₀.₃O₂.₁₅ on 4H-SiC", "family": "amorphous insulators on GaN and silicon carbide", "design": {"channel": "4H-SiC", "host": "Zr", "guest": "Ta", "share": 0.3, "nitrogen": 0}, "what": "one periodic stack of amorphous Zr₀.₇Ta₀.₃O₂.₁₅ and 4H-SiC(0001), with two interfaces", "formula": "Ta8Zr19C120H24O70Si120", "method": "Quenched from the melt with the learned potential PET-MAD, and partly relaxed in r²SCAN with the channel's inner planes held. The barriers use this stack's line-up, HSE06 edges for the channel, and dielectric-dependent PBE0 edges for the vibrating glass. The channel is two mirrored halves, whose backs are capped with hydrogen and face each other across a gap.", "check_against_measurements": {"summary": "Barriers for holes were compared with 18 photoemission values from three groups, mostly of simple oxides on GaN. A change of insulator within one group's values was 0.63 eV off, against 1.03 eV for predicting no change, but among the metal oxides alone it was hardly better than predicting no change. Barriers for electrons failed the same check (1.6 eV off, no better than no change), and oxynitrides, the interface's own dipole and the other properties are unchecked.", "properties": {"barrier for holes": {"bar": "missed, with an error in a change of 0.63 eV, where 0.5 was allowed and predicting no change gives 1.03", "least_change_taken_as_resolved": "0.65 eV"}}, "failed": {"barrier for electrons": "an error in a change of 1.63 eV, against a bar of 0.50 and 1.60 for predicting no change"}}, "known_limit": "Against 12 measured cases on GaN and SiC, ten of this method's conduction edges were within about 0.8 eV, as often high as low. MgO's was about 3 eV too low, and that of an oxide of Al and Ti 1.5 eV too high. So a change in the barrier for electrons between insulators was no better than predicting none.", "caveats": ["By our own rule, a cell is partly crystallised if its cations' strongest Bragg peak is over half a perfect crystal's. Glassy ones have 0.15 to 0.4 of it, and some lie between.", "The hybrid's gaps of these glasses can miss those of real films by about 2 eV either way. Silica's is 9.9 eV against a measured 8.9 (Afanas'ev and Stesmans, 2000), and MgO's barriers on GaN are 2.3 eV for holes and 0.1 for electrons, against a measured 1.2 and 2.8 (Supardan and colleagues, 2019)."], "quench_ps": 13.8, "partly_crystallised": false, "strongest_bragg_peak_of_the_cations": 0.457, "barriers_ev": {"electrons": 0.37, "holes": 2.108}, "r2scan_gap_at_one_k_point_ev": 2.684, "largest_force_left_ev_angstrom": 0.076, "structure_from_learned_potential": {"lattice_angstrom": [[9.228, 5.328, 0.0], [-9.228, 5.328, 0.0], [0.0, 0.0, 43.516]], "sites_fractional": [["Si", 0.0014, 0.5042, 0.6293], ["Si", 0.169, 0.8339, 0.63], ["Si", 0.0026, 0.005, 0.6296], ["Si", 0.1698, 0.3377, 0.6295], ["Si", 0.3354, 0.6701, 0.6295], ["Si", 0.3338, 0.1676, 0.6316], ["Si", 0.5015, 0.505, 0.6295], ["Si", 0.67, 0.8392, 0.6299], ["Si", 0.5035, 0.0069, 0.6319], ["Si", 0.6647, 0.3354, 0.63], ["Si", 0.8362, 0.6705, 0.6286], ["Si", 0.8374, 0.1704, 0.63], ["C", 0.1686, 0.6689, 0.6148], ["C", 0.3356, 0.0021, 0.6165], ["C", 0.1693, 0.1694, 0.6157], ["C", 0.3355, 0.5035, 0.615], ["C", 0.503, 0.8395, 0.6162], ["C", 0.4985, 0.3354, 0.6157], ["C", 0.6694, 0.6715, 0.6153], ["C", 0.8358, 0.0034, 0.615], ["C", 0.6693, 0.1703, 0.6161], ["C", 0.8326, 0.5018, 0.6153], ["C", 0.0031, 0.8374, 0.6156], ["C", 0.0021, 0.3371, 0.6155], ["Si", 0.1671, 0.6671, 0.5718], ["Si", 0.3339, 0.0003, 0.5726], ["Si", 0.1674, 0.167, 0.5722], ["Si", 0.3336, 0.5004, 0.5719], ["Si", 0.5006, 0.835, 0.5724], ["Si", 0.4992, 0.3334, 0.5723], ["Si", 0.667, 0.6675, 0.5719], ["Si", 0.8336, 0.0004, 0.5719], ["Si", 0.6669, 0.167, 0.5724], ["Si", 0.8329, 0.5, 0.5719], ["Si", 0.0006, 0.8342, 0.572], ["Si", 0.0002, 0.3339, 0.5721], ["C", 0.1667, 0.5, 0.5575], ["C", 0.3333, 0.8333, 0.5575], ["C", 0.1667, 1.0, 0.5575], ["C", 0.3333, 0.3333, 0.5575], ["C", 0.5, 0.6667, 0.5575], ["C", 0.5, 0.1667, 0.5575], ["C", 0.6667, 0.5, 0.5575], ["C", 0.8333, 0.8333, 0.5575], ["C", 0.6667, 1.0, 0.5575], ["C", 0.8333, 0.3333, 0.5575], ["C", 0.0, 0.6667, 0.5575], ["C", 0.0, 0.1667, 0.5575], ["Si", 0.1667, 0.5, 0.514], ["Si", 0.3333, 0.8333, 0.514], ["Si", 0.1667, 1.0, 0.514], ["Si", 0.3333, 0.3333, 0.514], ["Si", 0.5, 0.6667, 0.514], ["Si", 0.5, 0.1667, 0.514], ["Si", 0.6667, 0.5, 0.514], ["Si", 0.8333, 0.8333, 0.514], ["Si", 0.6667, 1.0, 0.514], ["Si", 0.8333, 0.3333, 0.514], ["Si", 0.0, 0.6667, 0.514], ["Si", 0.0, 0.1667, 0.514], ["C", 0.1667, 0.6667, 0.4995], ["C", 0.3333, 0.0, 0.4995], ["C", 0.1667, 0.1667, 0.4995], ["C", 0.3333, 0.5, 0.4995], ["C", 0.5, 0.8333, 0.4995], ["C", 0.5, 0.3333, 0.4995], ["C", 0.6667, 0.6667, 0.4995], ["C", 0.8333, 0.0, 0.4995], ["C", 0.6667, 0.1667, 0.4995], ["C", 0.8333, 0.5, 0.4995], ["C", 0.0, 0.8333, 0.4995], ["C", 0.0, 0.3333, 0.4995], ["Si", 0.1667, 0.6667, 0.4562], ["Si", 0.3333, 0.0, 0.4562], ["Si", 0.1667, 0.1667, 0.4562], ["Si", 0.3333, 0.5, 0.4562], ["Si", 0.5, 0.8333, 0.4562], ["Si", 0.5, 0.3333, 0.4562], ["Si", 0.6667, 0.6667, 0.4562], ["Si", 0.8333, 0.0, 0.4562], ["Si", 0.6667, 0.1667, 0.4562], ["Si", 0.8333, 0.5, 0.4562], ["Si", 0.0, 0.8333, 0.4562], ["Si", 0.0, 0.3333, 0.4562], ["C", 1.0, 0.5, 0.4418], ["C", 0.1667, 0.8333, 0.4418], ["C", 0.0, 0.0, 0.4418], ["C", 0.1667, 0.3333, 0.4418], ["C", 0.3333, 0.6667, 0.4418], ["C", 0.3333, 0.1667, 0.4418], ["C", 0.5, 0.5, 0.4418], ["C", 0.6667, 0.8333, 0.4418], ["C", 0.5, 1.0, 0.4418], ["C", 0.6667, 0.3333, 0.4418], ["C", 0.8333, 0.6667, 0.4418], ["C", 0.8333, 0.1667, 0.4418], ["Si", 1.0, 0.5, 0.3983], ["Si", 0.1667, 0.8333, 0.3983], ["Si", 0.0, 0.0, 0.3983], ["Si", 0.1667, 0.3333, 0.3983], ["Si", 0.3333, 0.6667, 0.3983], ["Si", 0.3333, 0.1667, 0.3983], ["Si", 0.5, 0.5, 0.3983], ["Si", 0.6667, 0.8333, 0.3983], ["Si", 0.5, 1.0, 0.3983], ["Si", 0.6667, 0.3333, 0.3983], ["Si", 0.8333, 0.6667, 0.3983], ["Si", 0.8333, 0.1667, 0.3983], ["C", 0.1667, 0.6667, 0.3838], ["C", 0.3333, 0.0, 0.3838], ["C", 0.1667, 0.1667, 0.3838], ["C", 0.3333, 0.5, 0.3838], ["C", 0.5, 0.8333, 0.3838], ["C", 0.5, 0.3333, 0.3838], ["C", 0.6667, 0.6667, 0.3838], ["C", 0.8333, 0.0, 0.3838], ["C", 0.6667, 0.1667, 0.3838], ["C", 0.8333, 0.5, 0.3838], ["C", 0.0, 0.8333, 0.3838], ["C", 0.0, 0.3333, 0.3838], ["H", 0.1667, 0.6667, 0.3592], ["H", 0.3333, 0.0, 0.3592], ["H", 0.1667, 0.1667, 0.3592], ["H", 0.3333, 0.5, 0.3592], ["H", 0.5, 0.8333, 0.3592], ["H", 0.5, 0.3333, 0.3592], ["H", 0.6667, 0.6667, 0.3592], ["H", 0.8333, 0.0, 0.3592], ["H", 0.6667, 0.1667, 0.3592], ["H", 0.8333, 0.5, 0.3592], ["H", 0.0, 0.8333, 0.3592], ["H", 0.0, 0.3333, 0.3592], ["Si", 0.9972, 0.4991, 0.9997], ["Si", 0.164, 0.8328, 0.0004], ["Si", 0.9979, 0.0016, 0.0008], ["Si", 0.162, 0.334, 0.999], ["Si", 0.3301, 0.6675, 0.9992], ["Si", 0.332, 0.1659, 0.0006], ["Si", 0.4949, 0.498, 0.9993], ["Si", 0.663, 0.8347, 0.9994], ["Si", 0.4992, 0.0021, 0.0003], ["Si", 0.6617, 0.3345, 0.0009], ["Si", 0.8328, 0.6709, 0.0006], ["Si", 0.8294, 0.1673, 0.9981], ["C", 0.163, 0.6656, 0.0142], ["C", 0.3306, 0.9986, 0.0144], ["C", 0.165, 0.1684, 0.0139], ["C", 0.3299, 0.5004, 0.0135], ["C", 0.4971, 0.8333, 0.0143], ["C", 0.4966, 0.3338, 0.0152], ["C", 0.6634, 0.667, 0.0132], ["C", 0.8306, 0.0016, 0.0137], ["C", 0.666, 0.1692, 0.0143], ["C", 0.8319, 0.5021, 0.014], ["C", 0.9991, 0.8353, 0.0149], ["C", 0.9955, 0.3325, 0.0139], ["Si", 0.1661, 0.6663, 0.0577], ["Si", 0.3329, 0.9996, 0.0579], ["Si", 0.1664, 0.1673, 0.0576], ["Si", 0.3327, 0.5, 0.0573], ["Si", 0.4994, 0.8331, 0.0576], ["Si", 0.4994, 0.3335, 0.0581], ["Si", 0.6658, 0.6667, 0.0574], ["Si", 0.8327, 0.0006, 0.0575], ["Si", 0.667, 0.1671, 0.0577], ["Si", 0.8334, 0.5004, 0.0578], ["Si", 1.0, 0.8337, 0.0582], ["Si", 0.9989, 0.333, 0.0575], ["C", 0.1667, 0.5, 0.0722], ["C", 0.3333, 0.8333, 0.0722], ["C", 0.1667, 1.0, 0.0722], ["C", 0.3333, 0.3333, 0.0722], ["C", 0.5, 0.6667, 0.0722], ["C", 0.5, 0.1667, 0.0722], ["C", 0.6667, 0.5, 0.0722], ["C", 0.8333, 0.8333, 0.0722], ["C", 0.6667, 1.0, 0.0722], ["C", 0.8333, 0.3333, 0.0722], ["C", 0.0, 0.6667, 0.0722], ["C", 0.0, 0.1667, 0.0722], ["Si", 0.1667, 0.5, 0.1157], ["Si", 0.3333, 0.8333, 0.1157], ["Si", 0.1667, 1.0, 0.1157], ["Si", 0.3333, 0.3333, 0.1157], ["Si", 0.5, 0.6667, 0.1157], ["Si", 0.5, 0.1667, 0.1157], ["Si", 0.6667, 0.5, 0.1157], ["Si", 0.8333, 0.8333, 0.1157], ["Si", 0.6667, 1.0, 0.1157], ["Si", 0.8333, 0.3333, 0.1157], ["Si", 0.0, 0.6667, 0.1157], ["Si", 0.0, 0.1667, 0.1157], ["C", 0.1667, 0.6667, 0.1302], ["C", 0.3333, 0.0, 0.1302], ["C", 0.1667, 0.1667, 0.1302], ["C", 0.3333, 0.5, 0.1302], ["C", 0.5, 0.8333, 0.1302], ["C", 0.5, 0.3333, 0.1302], ["C", 0.6667, 0.6667, 0.1302], ["C", 0.8333, 0.0, 0.1302], ["C", 0.6667, 0.1667, 0.1302], ["C", 0.8333, 0.5, 0.1302], ["C", 0.0, 0.8333, 0.1302], ["C", 0.0, 0.3333, 0.1302], ["Si", 0.1667, 0.6667, 0.1736], ["Si", 0.3333, 0.0, 0.1736], ["Si", 0.1667, 0.1667, 0.1736], ["Si", 0.3333, 0.5, 0.1736], ["Si", 0.5, 0.8333, 0.1736], ["Si", 0.5, 0.3333, 0.1736], ["Si", 0.6667, 0.6667, 0.1736], ["Si", 0.8333, 0.0, 0.1736], ["Si", 0.6667, 0.1667, 0.1736], ["Si", 0.8333, 0.5, 0.1736], ["Si", 0.0, 0.8333, 0.1736], ["Si", 0.0, 0.3333, 0.1736], ["C", 1.0, 0.5, 0.1879], ["C", 0.1667, 0.8333, 0.1879], ["C", 0.0, 0.0, 0.1879], ["C", 0.1667, 0.3333, 0.1879], ["C", 0.3333, 0.6667, 0.1879], ["C", 0.3333, 0.1667, 0.1879], ["C", 0.5, 0.5, 0.1879], ["C", 0.6667, 0.8333, 0.1879], ["C", 0.5, 1.0, 0.1879], ["C", 0.6667, 0.3333, 0.1879], ["C", 0.8333, 0.6667, 0.1879], ["C", 0.8333, 0.1667, 0.1879], ["Si", 1.0, 0.5, 0.2314], ["Si", 0.1667, 0.8333, 0.2314], ["Si", 0.0, 0.0, 0.2314], ["Si", 0.1667, 0.3333, 0.2314], ["Si", 0.3333, 0.6667, 0.2314], ["Si", 0.3333, 0.1667, 0.2314], ["Si", 0.5, 0.5, 0.2314], ["Si", 0.6667, 0.8333, 0.2314], ["Si", 0.5, 1.0, 0.2314], ["Si", 0.6667, 0.3333, 0.2314], ["Si", 0.8333, 0.6667, 0.2314], ["Si", 0.8333, 0.1667, 0.2314], ["C", 0.1667, 0.6667, 0.2459], ["C", 0.3333, 0.0, 0.2459], ["C", 0.1667, 0.1667, 0.2459], ["C", 0.3333, 0.5, 0.2459], ["C", 0.5, 0.8333, 0.2459], ["C", 0.5, 0.3333, 0.2459], ["C", 0.6667, 0.6667, 0.2459], ["C", 0.8333, 0.0, 0.2459], ["C", 0.6667, 0.1667, 0.2459], ["C", 0.8333, 0.5, 0.2459], ["C", 0.0, 0.8333, 0.2459], ["C", 0.0, 0.3333, 0.2459], ["H", 0.1667, 0.6667, 0.2705], ["H", 0.3333, 0.0, 0.2705], ["H", 0.1667, 0.1667, 0.2705], ["H", 0.3333, 0.5, 0.2705], ["H", 0.5, 0.8333, 0.2705], ["H", 0.5, 0.3333, 0.2705], ["H", 0.6667, 0.6667, 0.2705], ["H", 0.8333, 0.0, 0.2705], ["H", 0.6667, 0.1667, 0.2705], ["H", 0.8333, 0.5, 0.2705], ["H", 0.0, 0.8333, 0.2705], ["H", 0.0, 0.3333, 0.2705], ["O", 0.8511, 0.0154, 0.7181], ["O", 0.3693, 0.7863, 0.8396], ["O", 0.8421, 0.6748, 0.667], ["Zr", 0.8518, 0.368, 0.7467], ["O", 0.5316, 0.8575, 0.7188], ["O", 0.3927, 0.1113, 0.7522], ["O", 0.0347, 0.4479, 0.7758], ["Zr", 0.675, 0.3149, 0.8749], ["O", 0.3363, 0.158, 0.669], ["O", 0.1434, 0.3323, 0.9617], ["O", 0.4428, 0.1715, 0.8885], ["O", 0.1592, 0.9697, 0.7871], ["O", 0.8474, 0.516, 0.7165], ["Ta", 0.8658, 0.0081, 0.8749], ["O", 0.8852, 0.8396, 0.8995], ["O", 0.4273, 0.8768, 0.9121], ["O", 0.2699, 0.2721, 0.9063], ["O", 0.5143, 0.5238, 0.6672], ["O", 0.3046, 0.7636, 0.7737], ["O", 0.9471, 0.1596, 0.902], ["O", 0.0014, 0.8093, 0.7174], ["O", 0.8249, 0.1641, 0.9596], ["O", 0.8435, 0.1636, 0.6676], ["O", 0.1717, 0.1611, 0.7289], ["Ta", 0.0029, 0.8595, 0.9339], ["O", 0.67, 0.6772, 0.7155], ["O", 0.8463, 0.682, 0.9624], ["O", 0.248, 0.9654, 0.8511], ["O", 0.0019, 0.5215, 0.6664], ["O", 0.6617, 0.8468, 0.9617], ["O", 0.4647, 0.0466, 0.8134], ["O", 0.1533, 0.5194, 0.9031], ["Ta", 0.2266, 0.5769, 0.7595], ["O", 0.5049, 0.3506, 0.72], ["O", 0.8383, 0.3541, 0.9093], ["O", 0.6502, 0.3379, 0.6675], ["O", 0.8444, 0.5368, 0.8608], ["Zr", 0.0151, 0.3379, 0.9289], ["O", 0.1662, 0.9705, 0.9098], ["Zr", 0.5647, 0.2251, 0.7886], ["O", 0.9974, 0.0094, 0.6676], ["O", 0.5901, 0.5698, 0.8214], ["O", 0.6566, 0.1919, 0.7246], ["O", 0.3408, 0.1673, 0.9633], ["Ta", 0.3927, 0.4501, 0.8212], ["O", 0.6228, 0.3305, 0.8308], ["O", 0.0491, 0.4131, 0.8397], ["O", 0.3302, 0.538, 0.7299], ["Zr", 0.2204, 0.7209, 0.9285], ["O", 0.1607, 0.8171, 0.6675], ["O", 0.1019, 0.6841, 0.8286], ["O", 0.4842, 0.4831, 0.9617], ["O", 0.9711, 0.3075, 0.7227], ["Zr", 0.476, 0.6713, 0.699], ["O", 0.3059, 0.2707, 0.8439], ["Zr", 0.8558, 0.8478, 0.6991], ["O", 0.6351, 0.4364, 0.9077], ["O", 0.1677, 0.3332, 0.6667], ["Zr", 0.9562, 0.256, 0.8079], ["O", 0.402, 0.3045, 0.7888], ["O", 0.8988, 0.7668, 0.8292], ["O", 0.9907, 0.4921, 0.9609], ["O", 0.9967, 0.9895, 0.9629], ["O", 0.338, 0.5354, 0.8533], ["Zr", 0.4424, 0.3225, 0.933], ["Ta", 0.2261, 0.1503, 0.7695], ["Zr", 0.0178, 0.7796, 0.8647], ["O", 0.3181, 0.6721, 0.9618], ["Ta", 0.2484, 0.1354, 0.8758], ["Zr", 0.4318, 0.9577, 0.8691], ["Zr", 0.7732, 0.5575, 0.819], ["Zr", 0.6632, 0.497, 0.6964], ["O", 0.7432, 0.4464, 0.7778], ["O", 0.3076, 0.5121, 0.7919], ["O", 0.1991, 0.7506, 0.8819], ["Zr", 0.6394, 0.9778, 0.9339], ["O", 0.6835, 0.9055, 0.8933], ["O", 0.0978, 0.2056, 0.7888], ["O", 0.1386, 0.633, 0.7255], ["O", 0.5134, 0.0098, 0.9633], ["O", 0.6405, 0.1145, 0.8731], ["Ta", 0.0354, 0.6694, 0.6968], ["Zr", 0.6812, 0.0393, 0.7008], ["O", 0.5186, 0.0286, 0.6701], ["O", 0.0483, 0.0165, 0.8622], ["Zr", 0.0441, 0.2012, 0.6995], ["O", 0.1537, 0.8256, 0.9621], ["O", 0.7707, 0.2187, 0.7845], ["Zr", 0.2645, 0.8712, 0.8065], ["O", 0.8532, 0.0872, 0.8374], ["O", 0.6576, 0.3479, 0.9632], ["Ta", 0.1966, 0.597, 0.8562], ["O", 0.3451, 0.6716, 0.6665], ["Zr", 0.4513, 0.1592, 0.7062], ["O", 0.6751, 0.8454, 0.6681], ["O", 0.9941, 0.6808, 0.9156], ["Zr", 0.8134, 0.4987, 0.9345]]}, "structure_after_r2scan": {"lattice_angstrom": [[9.228, 5.328, 0.0], [-9.228, 5.328, 0.0], [0.0, 0.0, 43.516]], "sites_fractional": [["Si", 0.0021, 0.5024, 0.6293], ["Si", 0.169, 0.8319, 0.6301], ["Si", 0.003, 0.0031, 0.6297], ["Si", 0.1704, 0.3355, 0.6294], ["Si", 0.3359, 0.668, 0.6295], ["Si", 0.3342, 0.1661, 0.6311], ["Si", 0.5024, 0.5027, 0.6296], ["Si", 0.6703, 0.8373, 0.6297], ["Si", 0.5032, 0.0043, 0.6312], ["Si", 0.6651, 0.3332, 0.63], ["Si", 0.8368, 0.6687, 0.6288], ["Si", 0.8392, 0.1699, 0.6306], ["C", 0.1693, 0.6675, 0.6149], ["C", 0.3353, 0.0001, 0.6164], ["C", 0.1694, 0.1677, 0.6157], ["C", 0.3362, 0.5017, 0.6152], ["C", 0.5031, 0.8374, 0.6161], ["C", 0.4995, 0.3339, 0.6157], ["C", 0.6698, 0.6698, 0.6155], ["C", 0.8363, 0.0024, 0.6153], ["C", 0.6703, 0.1689, 0.6164], ["C", 0.8331, 0.5001, 0.6155], ["C", 0.0034, 0.8357, 0.6158], ["C", 0.0029, 0.3359, 0.6157], ["Si", 0.1672, 0.6668, 0.5719], ["Si", 0.3337, 0.9997, 0.5725], ["Si", 0.1673, 0.1666, 0.5722], ["Si", 0.3337, 0.5, 0.572], ["Si", 0.5006, 0.8345, 0.5723], ["Si", 0.4994, 0.3332, 0.5722], ["Si", 0.6672, 0.6673, 0.572], ["Si", 0.8337, 0.0004, 0.572], ["Si", 0.6673, 0.1669, 0.5724], ["Si", 0.8328, 0.4996, 0.572], ["Si", 0.0007, 0.8339, 0.5721], ["Si", 0.0002, 0.3336, 0.5721], ["C", 0.1667, 0.5, 0.5575], ["C", 0.3333, 0.8333, 0.5575], ["C", 0.1667, 1.0, 0.5575], ["C", 0.3333, 0.3333, 0.5575], ["C", 0.5, 0.6667, 0.5575], ["C", 0.5, 0.1667, 0.5575], ["C", 0.6667, 0.5, 0.5575], ["C", 0.8333, 0.8333, 0.5575], ["C", 0.6667, 1.0, 0.5575], ["C", 0.8333, 0.3333, 0.5575], ["C", 0.0, 0.6667, 0.5575], ["C", 0.0, 0.1667, 0.5575], ["Si", 0.1667, 0.5, 0.514], ["Si", 0.3333, 0.8333, 0.514], ["Si", 0.1667, 1.0, 0.514], ["Si", 0.3333, 0.3333, 0.514], ["Si", 0.5, 0.6667, 0.514], ["Si", 0.5, 0.1667, 0.514], ["Si", 0.6667, 0.5, 0.514], ["Si", 0.8333, 0.8333, 0.514], ["Si", 0.6667, 1.0, 0.514], ["Si", 0.8333, 0.3333, 0.514], ["Si", 0.0, 0.6667, 0.514], ["Si", 0.0, 0.1667, 0.514], ["C", 0.1667, 0.6667, 0.4995], ["C", 0.3333, 0.0, 0.4995], ["C", 0.1667, 0.1667, 0.4995], ["C", 0.3333, 0.5, 0.4995], ["C", 0.5, 0.8333, 0.4995], ["C", 0.5, 0.3333, 0.4995], ["C", 0.6667, 0.6667, 0.4995], ["C", 0.8333, 0.0, 0.4995], ["C", 0.6667, 0.1667, 0.4995], ["C", 0.8333, 0.5, 0.4995], ["C", 0.0, 0.8333, 0.4995], ["C", 0.0, 0.3333, 0.4995], ["Si", 0.1667, 0.6667, 0.4562], ["Si", 0.3333, 0.0, 0.4562], ["Si", 0.1667, 0.1667, 0.4562], ["Si", 0.3333, 0.5, 0.4562], ["Si", 0.5, 0.8333, 0.4562], ["Si", 0.5, 0.3333, 0.4562], ["Si", 0.6667, 0.6667, 0.4562], ["Si", 0.8333, 0.0, 0.4562], ["Si", 0.6667, 0.1667, 0.4562], ["Si", 0.8333, 0.5, 0.4562], ["Si", 0.0, 0.8333, 0.4562], ["Si", 0.0, 0.3333, 0.4562], ["C", 1.0, 0.5, 0.4418], ["C", 0.1667, 0.8333, 0.4418], ["C", 0.0, 0.0, 0.4418], ["C", 0.1667, 0.3333, 0.4418], ["C", 0.3333, 0.6667, 0.4418], ["C", 0.3333, 0.1667, 0.4418], ["C", 0.5, 0.5, 0.4418], ["C", 0.6667, 0.8333, 0.4418], ["C", 0.5, 1.0, 0.4418], ["C", 0.6667, 0.3333, 0.4418], ["C", 0.8333, 0.6667, 0.4418], ["C", 0.8333, 0.1667, 0.4418], ["Si", 1.0, 0.5, 0.3983], ["Si", 0.1667, 0.8333, 0.3983], ["Si", 0.0, 0.0, 0.3983], ["Si", 0.1667, 0.3333, 0.3983], ["Si", 0.3333, 0.6667, 0.3983], ["Si", 0.3333, 0.1667, 0.3983], ["Si", 0.5, 0.5, 0.3983], ["Si", 0.6667, 0.8333, 0.3983], ["Si", 0.5, 1.0, 0.3983], ["Si", 0.6667, 0.3333, 0.3983], ["Si", 0.8333, 0.6667, 0.3983], ["Si", 0.8333, 0.1667, 0.3983], ["C", 0.1667, 0.6667, 0.3838], ["C", 0.3333, 0.0, 0.3838], ["C", 0.1667, 0.1667, 0.3838], ["C", 0.3333, 0.5, 0.3838], ["C", 0.5, 0.8333, 0.3838], ["C", 0.5, 0.3333, 0.3838], ["C", 0.6667, 0.6667, 0.3838], ["C", 0.8333, 0.0, 0.3838], ["C", 0.6667, 0.1667, 0.3838], ["C", 0.8333, 0.5, 0.3838], ["C", 0.0, 0.8333, 0.3838], ["C", 0.0, 0.3333, 0.3838], ["H", 0.1667, 0.6667, 0.3592], ["H", 0.3333, 0.0, 0.3592], ["H", 0.1667, 0.1667, 0.3592], ["H", 0.3333, 0.5, 0.3592], ["H", 0.5, 0.8333, 0.3592], ["H", 0.5, 0.3333, 0.3592], ["H", 0.6667, 0.6667, 0.3592], ["H", 0.8333, 0.0, 0.3592], ["H", 0.6667, 0.1667, 0.3592], ["H", 0.8333, 0.5, 0.3592], ["H", 0.0, 0.8333, 0.3592], ["H", 0.0, 0.3333, 0.3592], ["Si", 0.997, 0.4958, 0.9994], ["Si", 0.1634, 0.8288, 0.0003], ["Si", 0.9973, 0.9971, 0.0005], ["Si", 0.1619, 0.3302, 0.9992], ["Si", 0.3295, 0.6636, 0.9998], ["Si", 0.3313, 0.163, 0.0009], ["Si", 0.4944, 0.4969, 0.9998], ["Si", 0.6629, 0.8329, 0.9985], ["Si", 0.4992, 0.9992, 0.9996], ["Si", 0.6615, 0.3325, 0.0011], ["Si", 0.8316, 0.6659, 0.0003], ["Si", 0.829, 0.1641, 0.9986], ["C", 0.1625, 0.6628, 0.0143], ["C", 0.3306, 0.9958, 0.014], ["C", 0.1641, 0.1647, 0.0139], ["C", 0.329, 0.4971, 0.014], ["C", 0.497, 0.831, 0.014], ["C", 0.496, 0.3318, 0.0152], ["C", 0.6637, 0.6654, 0.013], ["C", 0.8309, 0.9986, 0.0135], ["C", 0.665, 0.1666, 0.0141], ["C", 0.832, 0.499, 0.0141], ["C", 0.9982, 0.8314, 0.0147], ["C", 0.9959, 0.3302, 0.0138], ["Si", 0.1657, 0.6657, 0.0577], ["Si", 0.3329, 0.9989, 0.0577], ["Si", 0.1661, 0.1665, 0.0576], ["Si", 0.3324, 0.4993, 0.0575], ["Si", 0.4995, 0.8328, 0.0574], ["Si", 0.4992, 0.3331, 0.0581], ["Si", 0.6659, 0.6665, 0.0573], ["Si", 0.8327, 0.9999, 0.0573], ["Si", 0.6666, 0.1666, 0.0576], ["Si", 0.8335, 0.4999, 0.0577], ["Si", 0.9998, 0.8329, 0.058], ["Si", 0.999, 0.3327, 0.0575], ["C", 0.1667, 0.5, 0.0722], ["C", 0.3333, 0.8333, 0.0722], ["C", 0.1667, 1.0, 0.0722], ["C", 0.3333, 0.3333, 0.0722], ["C", 0.5, 0.6667, 0.0722], ["C", 0.5, 0.1667, 0.0722], ["C", 0.6667, 0.5, 0.0722], ["C", 0.8333, 0.8333, 0.0722], ["C", 0.6667, 1.0, 0.0722], ["C", 0.8333, 0.3333, 0.0722], ["C", 0.0, 0.6667, 0.0722], ["C", 0.0, 0.1667, 0.0722], ["Si", 0.1667, 0.5, 0.1157], ["Si", 0.3333, 0.8333, 0.1157], ["Si", 0.1667, 1.0, 0.1157], ["Si", 0.3333, 0.3333, 0.1157], ["Si", 0.5, 0.6667, 0.1157], ["Si", 0.5, 0.1667, 0.1157], ["Si", 0.6667, 0.5, 0.1157], ["Si", 0.8333, 0.8333, 0.1157], ["Si", 0.6667, 1.0, 0.1157], ["Si", 0.8333, 0.3333, 0.1157], ["Si", 0.0, 0.6667, 0.1157], ["Si", 0.0, 0.1667, 0.1157], ["C", 0.1667, 0.6667, 0.1302], ["C", 0.3333, 0.0, 0.1302], ["C", 0.1667, 0.1667, 0.1302], ["C", 0.3333, 0.5, 0.1302], ["C", 0.5, 0.8333, 0.1302], ["C", 0.5, 0.3333, 0.1302], ["C", 0.6667, 0.6667, 0.1302], ["C", 0.8333, 0.0, 0.1302], ["C", 0.6667, 0.1667, 0.1302], ["C", 0.8333, 0.5, 0.1302], ["C", 0.0, 0.8333, 0.1302], ["C", 0.0, 0.3333, 0.1302], ["Si", 0.1667, 0.6667, 0.1736], ["Si", 0.3333, 0.0, 0.1736], ["Si", 0.1667, 0.1667, 0.1736], ["Si", 0.3333, 0.5, 0.1736], ["Si", 0.5, 0.8333, 0.1736], ["Si", 0.5, 0.3333, 0.1736], ["Si", 0.6667, 0.6667, 0.1736], ["Si", 0.8333, 0.0, 0.1736], ["Si", 0.6667, 0.1667, 0.1736], ["Si", 0.8333, 0.5, 0.1736], ["Si", 0.0, 0.8333, 0.1736], ["Si", 0.0, 0.3333, 0.1736], ["C", 1.0, 0.5, 0.1879], ["C", 0.1667, 0.8333, 0.1879], ["C", 0.0, 0.0, 0.1879], ["C", 0.1667, 0.3333, 0.1879], ["C", 0.3333, 0.6667, 0.1879], ["C", 0.3333, 0.1667, 0.1879], ["C", 0.5, 0.5, 0.1879], ["C", 0.6667, 0.8333, 0.1879], ["C", 0.5, 1.0, 0.1879], ["C", 0.6667, 0.3333, 0.1879], ["C", 0.8333, 0.6667, 0.1879], ["C", 0.8333, 0.1667, 0.1879], ["Si", 1.0, 0.5, 0.2314], ["Si", 0.1667, 0.8333, 0.2314], ["Si", 0.0, 0.0, 0.2314], ["Si", 0.1667, 0.3333, 0.2314], ["Si", 0.3333, 0.6667, 0.2314], ["Si", 0.3333, 0.1667, 0.2314], ["Si", 0.5, 0.5, 0.2314], ["Si", 0.6667, 0.8333, 0.2314], ["Si", 0.5, 1.0, 0.2314], ["Si", 0.6667, 0.3333, 0.2314], ["Si", 0.8333, 0.6667, 0.2314], ["Si", 0.8333, 0.1667, 0.2314], ["C", 0.1667, 0.6667, 0.2459], ["C", 0.3333, 0.0, 0.2459], ["C", 0.1667, 0.1667, 0.2459], ["C", 0.3333, 0.5, 0.2459], ["C", 0.5, 0.8333, 0.2459], ["C", 0.5, 0.3333, 0.2459], ["C", 0.6667, 0.6667, 0.2459], ["C", 0.8333, 0.0, 0.2459], ["C", 0.6667, 0.1667, 0.2459], ["C", 0.8333, 0.5, 0.2459], ["C", 0.0, 0.8333, 0.2459], ["C", 0.0, 0.3333, 0.2459], ["H", 0.1667, 0.6667, 0.2705], ["H", 0.3333, 0.0, 0.2705], ["H", 0.1667, 0.1667, 0.2705], ["H", 0.3333, 0.5, 0.2705], ["H", 0.5, 0.8333, 0.2705], ["H", 0.5, 0.3333, 0.2705], ["H", 0.6667, 0.6667, 0.2705], ["H", 0.8333, 0.0, 0.2705], ["H", 0.6667, 0.1667, 0.2705], ["H", 0.8333, 0.5, 0.2705], ["H", 0.0, 0.8333, 0.2705], ["H", 0.0, 0.3333, 0.2705], ["O", 0.8555, 0.0185, 0.7177], ["O", 0.3572, 0.7573, 0.8407], ["O", 0.843, 0.6715, 0.6675], ["Zr", 0.8458, 0.3497, 0.7469], ["O", 0.531, 0.8458, 0.7194], ["O", 0.3945, 0.0905, 0.7492], ["O", 0.0154, 0.4206, 0.7792], ["Zr", 0.6636, 0.2784, 0.8757], ["O", 0.3363, 0.156, 0.6686], ["O", 0.1449, 0.3228, 0.9615], ["O", 0.4293, 0.1365, 0.8767], ["O", 0.1566, 0.9306, 0.7836], ["O", 0.8504, 0.5044, 0.7168], ["Ta", 0.8503, 0.9771, 0.8755], ["O", 0.878, 0.8157, 0.9007], ["O", 0.4102, 0.8411, 0.9138], ["O", 0.2722, 0.249, 0.904], ["O", 0.5162, 0.5181, 0.6675], ["O", 0.2796, 0.7027, 0.7757], ["O", 0.9292, 0.1263, 0.9037], ["O", 0.9973, 0.7998, 0.7182], ["O", 0.8272, 0.1632, 0.9603], ["O", 0.8483, 0.1651, 0.6684], ["O", 0.1701, 0.1427, 0.728], ["Ta", 0.002, 0.8469, 0.9343], ["O", 0.673, 0.6736, 0.7154], ["O", 0.8443, 0.6698, 0.962], ["O", 0.2226, 0.9239, 0.8496], ["O", 0.0023, 0.5161, 0.6665], ["O", 0.6618, 0.8454, 0.961], ["O", 0.4512, 0.006, 0.8118], ["O", 0.1429, 0.4895, 0.9028], ["Ta", 0.1989, 0.5257, 0.7555], ["O", 0.5113, 0.3435, 0.7204], ["O", 0.8346, 0.3376, 0.91], ["O", 0.6492, 0.3324, 0.6678], ["O", 0.8274, 0.5092, 0.8632], ["Zr", 0.999, 0.3065, 0.9302], ["O", 0.1639, 0.9552, 0.9092], ["Zr", 0.5583, 0.181, 0.787], ["O", 0.999, 0.0051, 0.6678], ["O", 0.5747, 0.5182, 0.8208], ["O", 0.665, 0.1814, 0.7234], ["O", 0.3386, 0.1634, 0.9634], ["Ta", 0.3745, 0.4115, 0.8184], ["O", 0.6383, 0.287, 0.8299], ["O", 0.0379, 0.3749, 0.8409], ["O", 0.3281, 0.5164, 0.7273], ["Zr", 0.2027, 0.6863, 0.9297], ["O", 0.1603, 0.8135, 0.6678], ["O", 0.0874, 0.644, 0.8303], ["O", 0.4822, 0.4852, 0.9621], ["O", 0.0213, 0.3366, 0.7269], ["Zr", 0.4738, 0.6603, 0.6987], ["O", 0.2672, 0.2369, 0.8416], ["Zr", 0.8595, 0.8459, 0.6994], ["O", 0.6154, 0.3959, 0.9071], ["O", 0.17, 0.3291, 0.6668], ["Zr", 0.9462, 0.2219, 0.8071], ["O", 0.3904, 0.2586, 0.7899], ["O", 0.8897, 0.729, 0.8277], ["O", 0.9919, 0.4873, 0.9602], ["O", 0.9975, 0.9806, 0.9625], ["O", 0.3279, 0.508, 0.8498], ["Zr", 0.4336, 0.3226, 0.9347], ["Ta", 0.2176, 0.114, 0.7684], ["Zr", 0.0058, 0.7493, 0.8642], ["O", 0.3147, 0.6583, 0.9626], ["Ta", 0.2342, 0.1058, 0.8735], ["Zr", 0.4052, 0.9184, 0.8708], ["Zr", 0.763, 0.519, 0.8191], ["Zr", 0.6673, 0.4931, 0.6971], ["O", 0.7346, 0.4127, 0.7768], ["O", 0.2872, 0.456, 0.7868], ["O", 0.192, 0.7242, 0.8827], ["Zr", 0.6225, 0.9628, 0.9308], ["O", 0.6684, 0.8655, 0.8923], ["O", 0.0803, 0.159, 0.7879], ["O", 0.145, 0.6319, 0.7249], ["O", 0.5135, 0.0063, 0.9625], ["O", 0.6215, 0.0781, 0.8877], ["Ta", 0.037, 0.6638, 0.6967], ["Zr", 0.6758, 0.0216, 0.6992], ["O", 0.5161, 0.0214, 0.6697], ["O", 0.0304, 0.9828, 0.8613], ["Zr", 0.0515, 0.2018, 0.7], ["O", 0.1503, 0.8132, 0.9619], ["O", 0.7617, 0.1807, 0.782], ["Zr", 0.251, 0.8263, 0.8061], ["O", 0.8358, 0.0641, 0.839], ["O", 0.6565, 0.3482, 0.9636], ["Ta", 0.182, 0.5585, 0.8572], ["O", 0.3458, 0.6684, 0.6666], ["Zr", 0.4558, 0.1543, 0.7039], ["O", 0.6754, 0.8434, 0.6682], ["O", 0.9898, 0.6646, 0.9157], ["Zr", 0.8063, 0.4841, 0.9327]]}, "definitions": "The barrier for holes is the channel's valence edge less the insulator's, and that for electrons is the insulator's conduction edge less the channel's. By our own rule, the glass's valence edge passes over one filled level for every 20 anions, which in oxides usually puts it 0.2 to 0.7 eV under the highest, and with nitrogen can put it further. Its conduction edge passes over up to as many empty levels that are spread over fewer than ten atoms.", "run_times": ["r²SCAN and HSE06 on the channel's crystal (8 atoms): 8 s on 16 vCPUs (Intel Xeon).", "melt, quench and vibrations of the glass with PET-MAD, 6 runs (104 atoms): 2,234 to 3,612 s each on 4 vCPUs (AMD EPYC).", "r²SCAN relaxation of the glass in the DFT code, 6 runs (104 atoms): 154 to 640 s each on 16 vCPUs (AMD EPYC, Intel Xeon).", "levels of the glass in the DFT code, once with HSE06 and twice with dielectric-dependent PBE0, 6 runs (104 atoms): 223 to 588 s each on 16 vCPUs (AMD EPYC, Intel Xeon).", "melt and quench of the insulator on the channel with PET-MAD, 10 runs (265 atoms): 1,071 to 1,588 s each on 16 vCPUs (AMD EPYC, Intel Xeon).", "r²SCAN relaxation of the stack in the DFT code, 10 runs (361 atoms): 168 to 583 s each on 16 vCPUs (Intel Xeon)."]}